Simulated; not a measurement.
{"fragment": "Al(acac)", "formula": "AlC5H7O2", "abbreviations": {"acac": "acetylacetonate, C5H7O2"}, "face": "Al₃Sc(111)", "about": "Part of a network of reactions for the thermal atomic layer deposition of Al3Sc on itself. The slab was cut from the crystal at rev-vdW-DF2's lattice (a = 4.094 Å), and is 7.3 Å thick, with its lowest 50% of atoms held and Al and Sc outermost. In rev-vdW-DF2 it had the lowest surface energy of 9 endings of 5 low-index faces that aren't polar, each in its smallest cell, at chemical potentials midway between those of the film's equilibria with its two neighbouring solids. In rev-vdW-DF2's tests of this slab with Cl, CO and an adatom, a finer k-mesh than the energies' moved an energy of adsorption by up to 0.03 eV (2.3%), a wider cell (where the site was the same) by 0.04 eV (2.8%), and more held layers by 0.11 eV (7.6%), where the percentages are of those energies' mean size.", "method": "Plane-wave PAW DFT. rev-vdW-DF2 made the structures and vibrations, from starts that learned potentials proposed, and r²SCAN+rVV10, optB88-vdW and RPBE are single points on those structures. optB88-vdW is close kin to rev-vdW-DF2, so their agreement shows little, and RPBE has no dispersion, so it binds large fragments too weakly. A star marks what is adsorbed. Each fragment is alone in its cell on a clean face, where a film that grows is crowded and rough. Energies are electronic, with no zero-point energy unless they say so. The slab is Al48Sc16, with its lowest 32 atoms held, in a cell of 1.16 nm² by 27.5 Å, with a dipole correction. Its k-mesh is 2×2 shifted for structures and 3×3 shifted for energies, which are extrapolated from a Gaussian smearing of 0.2 eV. Each energy had a search for lower electronic states. rev-vdW-DF2's also tested for a magnet, and the other methods have spin only where it found one. Free molecules and solids were relaxed in rev-vdW-DF2 too, in cells and meshes of their own, and each method has one cutoff for them and the slab. Atoms count as bonded within 1.22 times the sum of their covalent radii plus 0.1 Å, and hollows of different stacking aren't told apart. Wavenumbers are with the slab held still, so by the reduced mass the stretch of a bond to one of its atoms is too low, by up to about half where that atom is much the lighter.", "search": "The learned potential PET-MAD relaxed 112 starts, which were made by docking it at random sites. It then tried 96 changes to the lowest. Another learned potential relaxed 144 more starts. DFT relaxed 5 of the proposed structures.", "known_errors": ["Against 9 binding energies of H, O and small molecules on Ru, Rh and Ir, derived from measurements, the mean absolute error was 0.33 eV (29% of the mean size) in rev-vdW-DF2, 0.49 (43%) in r²SCAN+rVV10, 0.33 (29%) in optB88-vdW and 0.29 (25%) in RPBE. In rev-vdW-DF2, all of them were too strong. RPBE's error is mostly that of NH₃ and two alkanes, which it binds too weakly or not at all. In rev-vdW-DF2, 7 differences between them of over 0.2 eV (0.61 on average) were 25% off, and 100% had the right sign. So rev-vdW-DF2 missed our pass mark (0.2 eV and 25%, with differences under 50% off and 85% right in sign). Trends between faces are barely tested. No measured case had a halogen, a precursor or a large ligand, or was on Mo or a compound.", "In all 26 whole reactions that were checked against tabulated enthalpies (of metal halides, carbonyls and RuO₄), all four methods put the way from the gaseous precursor to the film too far uphill, by a mean 1.6 to 1.9 eV a molecule (47% to 57% of the mean size). Their spread doesn't show this error, and how it's shared among the steps is unknown.", "A random 75 early fragments were searched again, about three times as hard and from another seed. In rev-vdW-DF2 that found a state over 0.1 eV lower (3% of a mean formation energy) in 6 of them, by at most 0.8 eV. The larger ones among them had had about 50 to 65 starts on PET-MAD, where later ones have 112."], "first_starts_that_became_something_else_on_PET-MAD": {"Al(CH3CCHC(CH3)O)* + O*": 1}, "formation_energy_eV": {"reaction": "Al(solid) + 5 CH4(g) + 2 H2O(g) → Al(acac)* + 8.5 H2(g)", "rev-vdW-DF2": 3.05, "r²SCAN+rVV10": 3.65, "optB88-vdW": 2.74, "RPBE": 4.7, "range": "1.96 eV, 55% of their mean size (0.91 eV without RPBE)", "signs": "agree"}, "in_rev-vdW-DF2": {"bonded": "Al to 2 Al and 1 Sc; O to 1 Sc", "bonds_to_the_slab_Å": {"Al1–Al(s)": [2.58, 2.58], "Al1–Sc(s)": [2.98], "O7–Sc(s)": [2.31]}, "own_bonds_Å": {"C2–C6": 1.48, "Al1–O7": 1.9, "C6–O7": 1.32, "C6–C8": 1.4, "C8–C10": 1.39, "C10–C11": 1.49, "Al1–O15": 1.79, "C10–O15": 1.31}, "bader_charge_e": -0.39, "bader_charges_e": {"Al1": 0.79, "C2": 0.01, "C6": 0.65, "O7": -1.36, "C8": -0.03, "C10": 0.67, "C11": 0.03, "O15": -1.33}, "work_function_eV": {"clean": 4.43, "with_it": 3.26}, "d_band_centre_of_the_bonded_atoms_when_clean_eV": 1.95, "largest_move_of_a_slab_atom_Å": 0.19, "wavenumbers_cm-1": "31 45 49 104 107 128 131 149 182 210 229 266 305 376 417 490 504 600 619 676 791 922 938 992 1000 1008 1010 1165 1278 1317 1344 1353 1378 1390 1415 1418 1457 1523 2863 2891 2942 2994 3044 3051 3115", "poses_and_their_eV_above_it_on_the_structures_mesh": [["Al to 2 Al and 1 Sc; O to 1 Sc", 0.0], ["Al to 2 Al and 1 Sc; O to 1 Sc", 0.03], ["Al to 2 Al and 1 Sc; O to 1 Sc", 0.06], ["Al to 2 Al and 1 Sc; O to 1 Sc", 0.08], ["Al to 3 Al; C to 1 Sc (×2); O to 1 Al", 0.38]], "structure_Å": "Al1 0.00 0.00 1.89; C2 3.39 -1.95 3.46; H3 3.75 -2.15 4.47; H4 3.28 -2.90 2.90; H5 4.16 -1.37 2.89; C6 2.11 -1.21 3.45; O7 1.61 -0.93 2.26; C8 1.45 -0.82 4.62; H9 1.92 -1.09 5.57; C10 0.24 -0.12 4.68; C11 -0.39 0.25 5.98; H12 -0.51 1.35 6.02; H13 -1.40 -0.18 6.03; H14 0.20 -0.08 6.84; O15 -0.43 0.26 3.61; Sc(s) 1.99 -1.15 0.00; Al(s) -0.95 -1.28 -0.15; Al(s) 0.63 1.46 -0.15"}, "run_times": ["a search for a fragment's poses with the learned potential PET-MAD (79 atoms): 710 s on 16 vCPUs (AMD EPYC).", "relaxations with a learned potential, and not DFT (79 atoms): 25 s on one shared H100.", "rev-vdW-DF2 relaxation of a slab, 6 runs (64 to 79 atoms): 17 to 415 s each on 16 vCPUs (AMD EPYC, Intel Xeon).", "rev-vdW-DF2 single point on a slab, with a search for lower electronic states, 3 runs (64 to 79 atoms): 16 to 626 s each on 16 vCPUs (AMD EPYC, Intel Xeon).", "r²SCAN+rVV10 single point on a slab, with a search for lower electronic states, 2 runs (64 to 79 atoms): 87 to 94 s each on 16 vCPUs (AMD EPYC).", "optB88-vdW single point on a slab, with a search for lower electronic states, 2 runs (64 to 79 atoms): 23 to 41 s each on 16 vCPUs (AMD EPYC, Intel Xeon).", "RPBE single point on a slab, with a search for lower electronic states, 2 runs (64 to 79 atoms): 19 to 48 s each on 16 vCPUs (AMD EPYC, Intel Xeon).", "rev-vdW-DF2 force constants of an adsorbate by finite differences in the DFT code, 3 runs (79 atoms): 317 to 485 s each on 16 vCPUs (AMD EPYC, Intel Xeon)."]}